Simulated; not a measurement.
{"formula": "Zr2O", "space_group": "Pnnm", "property": "plasma frequency and Fermi velocity", "method": {"name": "r²SCAN", "program": "The DFT code and BoltzTraP2 26.3.1", "known_error": "In our tests on 28 metals, its plasma frequencies missed the measured ones by 13% in the median and were mostly too high, most of all in the magnets Fe and FeSn, at 1.7 and 2.6 times the measured."}, "notes": ["BoltzTraP2 interpolated the bands from 340 irreducible k-points. The sums over the Fermi surface are at 300 K, without spin–orbit coupling. The plasma frequency is Drude's, unscreened. All electrons are taken to have one mean free path λ, which isn't calculated. Correlations that make electrons heavier are left out."], "values": {"plasma_frequency_eV": 3.12, "rms_fermi_velocity_1e5_m_per_s": 3.93, "resistivity_times_mean_free_path_1e-16_ohm_m2": 21.2, "lowest_plasma_frequency_eV": 2.61, "highest_plasma_frequency_eV": 3.64, "resistivity_times_mean_free_path_along_best_axis_1e-16_ohm_m2": 16.1, "resistivity_times_mean_free_path_along_worst_axis_1e-16_ohm_m2": 29.0}, "structure": {"cell": {"a": 5.165, "b": 5.74, "c": 3.214}, "sites": [["Zr", "4g", 0.2411, 0.3377, 0], ["O", "2a", 0, 0, 0]], "relaxed_in": "r²SCAN", "starting_structure": "a calculated one from the Open Quantum Materials Database"}, "ground_state": {"method": "r²SCAN", "program": "dft", "energy_above_hull_meV_per_atom": 24, "magnetic_order": "none"}, "notes_on_the_results": {"notes": ["The plasma frequency is 3.64 eV along a, 3.03 along b and 2.61 along c, with a root mean square of 3.12.", "The resistivity times λ is 16.1 × 10⁻¹⁶ Ω m² along a, 22.1 along b and 29.0 along c, with a harmonic mean of 21.2.", "The remaining notes are on the crystal's structure and ground state.", "The crystal lies 24 meV per atom above another structure of this formula, one from OQMD in space group P-31m."]}, "run_times": {"this_property": ["r²SCAN single point with band energies, 2 runs (6 atoms, 450 k-points): 11 s (bands at 144 k-points) and 15 s (bands at 320 k-points) on 4 vCPUs (AMD EPYC).", "r²SCAN single point with band energies (6 atoms, 450 k-points, bands at 340 k-points): 7 s on 16 vCPUs (AMD EPYC).", "BoltzTraP2, band interpolation and Boltzmann transport, 2 runs (6 atoms, 4 bands): 4 s (144 irreducible k-points) and 4 s (340 irreducible k-points) on 4 vCPUs (AMD EPYC).", "Together these used 4.1 vCPU-minutes."]}}